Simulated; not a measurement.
{"material": "amorphous Al₄₅Si₄₃P₁₂ oxide", "nominal_atomic_percent": {"Al": 15.87, "O": 64.73, "P": 4.23, "Si": 15.17}, "how_its_cells_were_made": "The learned potential PET-MAD-S 1.6 cooled 6 melts of about 99 atoms (starting temperature 3900 to 4200 K) at 85 to 93 K/ps, with its pressure corrected to DFT's, to 45% of their starting temperature, and then to 300 K in a few ps. VASP, in r²SCAN+rVV10 without spin, then relaxed each glass's atoms and volume at 0 K. Springs kept the hot anions from pairing. So fast a quench leaves more disorder than a real glass has, and the composition may really crystallise or unmix.", "cell": "Number 2 of 6. One cell's values scatter about the glass's.", "atoms_in_the_cell": {"Al": 16, "O": 64, "P": 4, "Si": 15}, "structure": {"method": "A learned potential's quench, last relaxed in r²SCAN+rVV10 by our DFT code.", "cubic_cell_side_angstrom": 10.964, "positions_angstrom": {"Al": [[7.3, 8.81, 9.57], [5.62, 9.02, 0.68], [1.7, 4.4, 6.94], [8.57, 4.71, 3.25], [10.77, 2.71, 4.52], [3.87, 8.09, 4.36], [2.89, 7.58, 1.91], [0.71, 9.93, 6.73], [7.32, 1.49, 5.97], [4.38, 10.9, 6.06], [5.08, 2.1, 7.3], [5.47, 4.5, 0.85], [4.01, 6.03, 6.94], [4.37, 7.02, 10.15], [0.36, 6.18, 2.81], [8.75, 7.55, 2.12]], "O": [[2.14, 2.74, 1.6], [5.27, 5.65, 2.2], [4.79, 10.23, 10.49], [2.87, 5.06, 5.66], [3.68, 1.0, 2.88], [10.08, 1.94, 3.16], [2.67, 6.54, 10.44], [9.7, 4.3, 4.64], [9.21, 0.6, 10.47], [8.86, 3.19, 10.58], [6.98, 7.49, 2.03], [8.79, 8.16, 9.04], [7.09, 4.83, 0.48], [6.57, 3.04, 6.61], [1.51, 2.53, 4.75], [8.32, 5.01, 6.73], [10.64, 0.0, 7.69], [4.35, 9.95, 4.59], [3.09, 6.56, 3.45], [0.21, 7.05, 9.87], [1.65, 8.71, 7.52], [10.26, 1.97, 6.06], [7.13, 4.29, 8.86], [7.41, 9.67, 0.26], [7.81, 1.36, 4.37], [0.34, 2.21, 10.79], [5.46, 7.44, 3.98], [8.38, 0.93, 7.24], [3.74, 1.63, 6.11], [3.54, 7.59, 6.02], [10.05, 2.25, 8.51], [0.12, 5.06, 6.74], [2.82, 5.17, 8.12], [7.25, 5.74, 3.78], [4.76, 2.99, 1.31], [9.6, 5.96, 2.48], [0.82, 4.77, 0.33], [9.54, 6.88, 5.51], [4.59, 3.49, 8.2], [2.63, 3.36, 10.06], [4.65, 5.13, 10.26], [6.6, 1.03, 10.51], [3.62, 3.75, 3.49], [9.04, 5.72, 9.96], [6.02, 7.81, 10.2], [4.22, 7.85, 0.84], [5.69, 5.57, 6.88], [9.43, 7.87, 0.6], [1.19, 4.84, 3.47], [1.74, 0.16, 5.99], [10.53, 9.19, 5.59], [3.04, 9.06, 2.91], [4.0, 7.39, 8.37], [0.47, 7.46, 4.02], [1.23, 7.01, 1.47], [5.89, 0.67, 6.39], [8.04, 0.75, 1.85], [4.86, 1.09, 8.76], [9.18, 8.45, 3.6], [6.6, 10.2, 8.74], [4.02, 9.86, 7.35], [1.73, 2.71, 7.29], [5.38, 10.01, 2.12], [7.94, 3.29, 2.6]], "P": [[9.85, 1.25, 7.34], [5.66, 0.13, 9.59], [10.18, 8.04, 4.69], [6.21, 6.55, 3.0]], "Si": [[1.21, 6.31, 10.88], [6.86, 4.53, 7.28], [9.86, 2.04, 10.13], [7.85, 0.28, 0.35], [3.23, 8.5, 7.43], [8.01, 4.52, 10.19], [9.57, 7.24, 10.09], [1.48, 3.27, 0.23], [9.7, 5.3, 6.0], [2.09, 1.74, 6.05], [2.71, 4.99, 4.0], [8.47, 1.82, 2.99], [3.67, 4.24, 9.23], [4.13, 10.4, 2.99], [3.59, 2.58, 2.33]]}}, "density": {"method": "The volume that VASP's r²SCAN+rVV10 gave after the learned potential's quench.", "known_error": "It was 4% from the measured density (root mean square) in 45 oxide glasses and dense films.", "g_per_cm3": 2.52}, "thermal_conductivity": {"method": "Calculated by the harmonic theory of Allen and Feldman, in r²SCAN+rVV10 without spin, by our plane-wave PAW DFT code. That relaxed the cell's atoms again at its volume, to 0.003 eV/Å, and found its force constants by perturbation theory, at 500 eV and Γ. They were interpolated to 4×4×4 wavevectors, with the long-ranged forces of the Born charges. A mode's diffusivity sums its couplings to the others by the heat flux, and we gave that sum's delta function a Gaussian's standard deviation of 1.5 meV, which is four spacings of the lower half of the modes. The modes have Bose–Einstein statistics, and the structure is frozen at every temperature. Anharmonicity, the long free paths of sound waves, any electrons' heat and a film's interfaces are left out.", "known_error": "It usually reads low, and it failed its check on films. For about 55 bulk oxide glasses at room temperature, it gave a median 0.8 of the measured value, and 0.65 to 1.1 for eight in ten. About a quarter of those were measured as diffusivities, which we multiplied by our own heat capacities. For 19 oxide and nitride films the median was 0.8 too, but that range was 0.5 to 1.6, and it predicted the changes between one laboratory's films no better than assuming none. In–Zn and In–Ga–Zn oxides read 0.45 to 0.75, and no oxide of Hf or Zr could be checked. Other temperatures are nearly unchecked, and the cold values can be much lower still, as Si₃N₄'s was at 100 K.", "at_300_k_w_per_m_k": 0.925, "along_x_y_and_z_at_300_k_w_per_m_k": [1.0, 0.913, 0.857], "by_temperature_w_per_m_k": {"100 K": 0.426, "150 K": 0.612, "200 K": 0.749, "250 K": 0.849, "300 K": 0.925, "400 K": 1.03, "500 K": 1.09, "600 K": 1.13}}, "dielectric_response": {"method": "Perturbation theory in r²SCAN+rVV10 by our DFT code, on a shifted 2×2×2 mesh, with the ions' part from the harmonic modes at Γ. One soft mode can dominate that part in a cell.", "known_error": "These weren't themselves checked against measurements. In 356 oxide cells both constants were a median 2% above those of a method in VASP, whose static constant erred by about 25% against measured oxides. That one was 1.6 to 1.8 times too high for five of nine films with much La or Zr, and only 0.4 to 0.6 of the four highest measured constants, those of Nb₂O₅, SrTa₂O₆, LaLuO₃ and a bismuth borate.", "electronic_dielectric_constant": 2.34, "static_dielectric_constant": 5.13, "mean_born_charges_e": {"Al": 2.72, "O": -1.65, "P": 3.45, "Si": 3.2}}, "run_times": ["r²SCAN+rVV10 relaxation, perturbation theory with a field and Allen–Feldman sums in our DFT code (99 atoms): 304 s on 16 vCPUs (AMD EPYC)."]}